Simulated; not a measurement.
{"formula": "Ca2AgP", "space_group": "P2_1/m", "property": "effective masses", "method": {"name": "r²SCAN without spin–orbit coupling or phonons, as the bare bands' conductivity masses, averaged over each edge's carriers at 300 K", "program": "The DFT code and BoltzTraP2 26.3.1", "known_error": "In our tests against HSE06 with spin–orbit coupling, r²SCAN's mean masses were 8% off for the electrons of 12 semiconductors and 13% off for the holes of nine, which were mostly too light."}, "notes": ["A carrier's mass is the harmonic mean over directions.", "The distance to the next band is the least at one k-point, among the states within 0.1 eV of the edge.", "Coordinates of k are in the reciprocal axes of the conventional cell."], "caution": "The crystal's structure or ground state is in some doubt; see the notes after the results.", "values": {"electron_mass_mₑ": 0.32, "electron_masses_by_direction_mₑ": {"at 2° from the normal to the ab plane": 0.13, "along b": 1.0, "at 2° from a": 1.0}, "electron_density_of_states_mass_mₑ": 0.73, "effective_density_of_conduction_states_at_300_K_per_cm3": 1.6e+19, "conduction_bottom_at": "near k = (0.13, 0, 0.44)", "distance_to_the_next_conduction_band_eV": 0.29, "hole_mass_mₑ": 0.53, "hole_masses_by_direction_mₑ": {"at 5° from the normal to the bc plane": 0.34, "at 5° from c": 0.44, "along b": 2.0}, "hole_density_of_states_mass_mₑ": 1.2, "effective_density_of_valence_states_at_300_K_per_cm3": 3.1e+19, "valence_top_at": "near k = (0.56, 0.03, −0.27)", "distance_to_the_next_valence_band_eV": 0.71}, "structure": {"cell": {"a": 5.964, "b": 4.347, "c": 7.886, "beta": 110.04}, "sites": [["Ca", "2e", 0.2104, 0.25, 0.4296], ["Ca", "2e", 0.2293, 0.25, 0.9306], ["Ag", "2e", 0.6581, 0.25, 0.7833], ["P", "2e", 0.6672, 0.25, 0.2936]], "relaxed_in": "r²SCAN", "starting_structure": "a calculated one from the Open Quantum Materials Database"}, "ground_state": {"method": "r²SCAN", "program": "dft", "energy_above_hull_meV_per_atom": 105, "magnetic_order": "none"}, "notes_on_the_results": {"notes": ["The remaining notes are on the crystal's structure and ground state.", "In r²SCAN, a gap as narrow as this crystal's is often half the real one, or less."]}, "run_times": {"this_property": ["r²SCAN single point with band energies, 2 runs (8 atoms, 120 k-points): 9 s (bands at 2 k-points) and 22 s (bands at 84 k-points) on 4 vCPUs (AMD EPYC).", "r²SCAN single point with band energies, 4 runs (8 atoms, 120 k-points): from 7 s (bands at 265 k-points) to 10 s (bands at 320 k-points) on 16 vCPUs (AMD EPYC), summing to 36 s.", "BoltzTraP2, band interpolation and Boltzmann transport (8 atoms, 3 bands, 597 irreducible k-points): 7 s on 4 vCPUs (AMD EPYC).", "Together these used 12 vCPU-minutes."]}}